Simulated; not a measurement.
{"formula": "C5H6N6S4", "space_group": "P-1", "property": "refractive index and optical absorption", "method": {"name": "r²SCAN+rVV10 by independent particles, moved to HSE06's gap, without excitons, local fields, phonons or spin–orbit coupling", "program": "dft", "known_error": "In our tests on three crystals of molecules or rare-gas atoms the refractive index was 6 to 9% too high, partly because their relaxed cells are denser than the measured ones."}, "notes": ["Local fields, which are strong in a molecule or a molecular ion, would lower the index most along its bonds, and can halve the birefringence.", "The onsets rest on HSE06's gap, which is too narrow in such crystals, and leave out excitons, which lower a real edge and so take back much of that error, or reverse it. In our two tests, that gap lay 0.3 and 0.4 eV above the measured edge of absorption.", "Coordinates of k are in the reciprocal axes of the conventional cell.", "The remaining notes are on the crystal's structure and ground state.", "In a crystal of molecules, the gap in r²SCAN+rVV10 was typically 35 to 45% narrower than by G₀W₀ in our tests."], "values": {"refractive_index_at_long_wavelengths": 1.97, "electronic_permittivity": 3.88, "refractive_index_at_589_nm": 2.04, "refractive_index_at_589_nm_by_polarisation": {"at 19° from b": 1.75, "at 36° from a": 2.05, "at 24° from c": 2.28}, "birefringence_at_long_wavelengths": 0.456, "birefringence_at_589_nm": 0.525, "abbe_number": 19, "onset_of_direct_absorption_at_1_per_μm_eV": 3.58, "onset_above_band_gap_eV": 0.15, "onset_of_direct_absorption_at_10_per_μm_eV": 4.09, "direct_absorption_at_589_nm_per_μm": 0, "efficiency_of_an_ideal_solar_cell_0.5_μm_thick_by_direct_absorption_percent": 0.9}, "structure": {"cell": {"a": 5.373, "b": 7.089, "c": 13.403, "alpha": 82.73, "beta": 88.88, "gamma": 75.85}, "sites": [["C", "2i", 0.0946, 0.3148, 0.3279], ["C", "2i", 0.1324, 0.0621, 0.7641], ["C", "2i", 0.1437, 0.8043, 0.3784], ["C", "2i", 0.1693, 0.1853, 0.9492], ["C", "2i", 0.1799, 0.5013, 0.8089], ["H", "2i", 0.0382, 0.7578, 0.0587], ["H", "2i", 0.2128, 0.1286, 0.0282], ["H", "2i", 0.2244, 0.1739, 0.4644], ["H", "2i", 0.2828, 0.6837, 0.5178], ["H", "2i", 0.4405, 0.1256, 0.3648], ["H", "2i", 0.505, 0.6549, 0.4193], ["N", "2i", 0.0973, 0.1198, 0.5972], ["N", "2i", 0.1417, 0.5994, 0.6444], ["N", "2i", 0.2522, 0.0464, 0.679], ["N", "2i", 0.2776, 0.211, 0.3917], ["N", "2i", 0.2919, 0.4965, 0.7219], ["N", "2i", 0.3322, 0.7216, 0.4449], ["S", "2i", 0.1373, 0.3572, 0.1984], ["S", "2i", 0.194, 0.8281, 0.2493], ["S", "2i", 0.2776, 0.9736, 0.8813], ["S", "2i", 0.3266, 0.3858, 0.9227]], "relaxed_in": "r²SCAN+rVV10", "starting_structure": "a measured one from the Crystallography Open Database"}, "ground_state": {"method": "r²SCAN+rVV10", "program": "dft", "energy_above_hull_meV_per_atom": 240, "magnetic_order": "none"}, "notes_on_the_results": {"notes": ["Every transition is moved up by 0.83 eV, which makes the least direct gap 3.53 eV, as in HSE06. The band gap in HSE06 is 3.43 eV, and without phonons nothing is absorbed between the two.", "The transition across r²SCAN+rVV10's least direct gap, at the zone-boundary point k = (0.5, 0, 0), is forbidden or nearly so: its Kane energy 2|p|²/m is under 0.01 eV. The first transition at that point whose mean Kane energy is 1 eV or more lies 1.01 eV higher.", "Some polarisation reaches 1 per μm at 3.55 eV, and at 4.38 eV all of them do, a spread of 0.83 eV. The first polarisation lies at 36° from c and the last at 27° from b, 41° apart.", "Up to 11 eV, the mean ε₂, smoothed by 0.1 eV, has peaks of 4.8 at 4.5 eV, 3.7 at 6.5 eV, 3.8 at 7.9 eV and 3.7 at 9.1 eV.", "The remaining notes are on the crystal's structure and ground state.", "Its volume ends 5% smaller than in the measured structure from which it began. The calculation leaves out thermal and zero-point expansion."]}, "run_times": {"this_property": ["HSE06 single point with band energies (42 atoms, 24 k-points, bands at 4 k-points): 42 s on 32 vCPUs (Intel Xeon).", "r²SCAN+rVV10 single point with independent-particle optics (42 atoms, 40 k-points, 20-point k-mesh for the optics, 192 bands, k·p interpolation between the k-points): 23 s on 16 vCPUs (AMD EPYC).", "r²SCAN+rVV10 single point with independent-particle optics (42 atoms, 40 k-points, 1 k-point for the optics, 62 empty bands): 21 s on 16 vCPUs (AMD EPYC).", "Together these used 34 vCPU-minutes."]}}